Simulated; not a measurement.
{"formula": "ScTi2NiIr2Al3", "space_group": "Amm2", "property": "electric field gradients and quadrupole couplings", "method": {"name": "r²SCAN", "program": "our DFT code", "known_error": "These runs use's own PAW data, which differ from the ground state's."}, "notes": ["The gradients are for atoms at rest. Vzz is the tensor's principal value of largest size. A coupling is the size of eQVzz/h, for the isotope's tabulated quadrupole moment Q (Stone, IAEA, INDC(NDS)-0833, 2021). A site's number counts its element's sites in the structure's order.", "Spin–orbit coupling is left out, which can move the gradients at and beside Ir. In our tests it moved some heavy elements' by next to nothing, and Bi's in Bi₂Se₃ by over half."], "caution": "Some of these results are doubtful; see the notes after them.", "values": {"sites": {"Sc": {"Vzz_1e21_V_per_m2": -2.77, "asymmetry": 0.57, "isotope": "45Sc", "quadrupole_coupling_size_MHz": 14.7, "highest_NQR_line_MHz": 3.05}, "Ti": {"Vzz_1e21_V_per_m2": 3.81, "asymmetry": 0.22, "isotope": "49Ti", "quadrupole_coupling_size_MHz": 22.8, "highest_NQR_line_MHz": 4.85}, "Ni": {"Vzz_1e21_V_per_m2": 3.61, "asymmetry": 0.2, "isotope": "61Ni", "quadrupole_coupling_size_MHz": 14.1, "highest_NQR_line_MHz": 7.12}, "Ir": {"Vzz_1e21_V_per_m2": 23.0, "asymmetry": 0.26, "Vzz_axis": "along a", "isotope": "191Ir", "quadrupole_coupling_size_MHz": 454, "highest_NQR_line_MHz": 229}, "Al1": {"Vzz_1e21_V_per_m2": 1.05, "asymmetry": 0.25, "isotope": "27Al", "quadrupole_coupling_size_MHz": 3.71, "highest_NQR_line_MHz": 1.1}, "Al2": {"Vzz_1e21_V_per_m2": 1.51, "asymmetry": 0.43, "isotope": "27Al", "quadrupole_coupling_size_MHz": 5.36, "highest_NQR_line_MHz": 1.55}}}, "structure": {"cell": {"a": 3.075, "b": 12.488, "c": 7.137}, "sites": [["Sc", "2a", 0, 0, 0], ["Ti", "4d", 0, 0.1959, 0.4046], ["Ni", "2a", 0, 0, 0.6021], ["Ir", "4e", 0.5, 0.1733, 0.1077], ["Al", "2b", 0.5, 0, 0.3452], ["Al", "4e", 0.5, 0.1317, 0.7308]], "relaxed_in": "r²SCAN", "starting_structure": "a calculated one from the Open Quantum Materials Database"}, "ground_state": {"method": "r²SCAN", "program": "our DFT code", "energy_above_hull_meV_per_atom": 61, "magnetic_order": "none"}, "notes_on_the_results": {"notes": ["By Löwdin's projections in our DFT code, Ir's d orbitals hold 8.03 electrons, and dxy + dx²−y² − (dxz + dyz)/2 − dz² is +0.09, with z along the axis of Vzz. These counts move charge from anions to cations, so they compare only between sites with like neighbours, and to about 0.03 electron. A positive imbalance makes Vzz more positive, but uneven p orbitals, which aren't counted, often outweigh it.", "The gradient at Ir is less sure than the known error says.", "The gradient at Ni is less sure than the known error says. In our repeats of gradients over 0.3 × 10²¹ V/m² that passed our other checks, our DFT code's and VASP's sizes differed by over a quarter at 17 of 48 sites of Ni, against 4% of the sites of most other elements.", "At Sc, Ti, Ni, Al1 and Al2, a coarser mesh of k-points may change the gradient by up to a quarter, or by 0.04 × 10²¹ V/m² where it is small."]}, "run_times": {"this_property": ["Our DFT code, r²SCAN single point with electric field gradients (9 atoms, 2,880 k-points): 2.9 min on 4 vCPUs (Intel Xeon).", "Our DFT code, r²SCAN single point with electric field gradients on a coarser k-mesh as a check (9 atoms, 1,440 k-points): 52 s on 4 vCPUs (Intel Xeon).", "Our DFT code, r²SCAN single point (9 atoms, 660 k-points): 49 s on 4 vCPUs (AMD EPYC).", "Together these used 18 vCPU-minutes."]}}